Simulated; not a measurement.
{"material": "La₂Ni₃ on O-terminated diamond(001)", "family": "contacts to diamond", "design": {"semiconductor": "diamond", "face": "(001)", "contact": "La2Ni3", "termination": "O"}, "name": "La₂Ni₃ on O-terminated diamond(001)", "semiconductor": "diamond", "semiconductor_face": "(001)", "contact": "La2Ni3", "contact_structure": "relaxed from COD 1540869", "contact_space_group": "Cmce", "spin": "none, so any magnetic order is left out", "terminating_element": "O", "segregated_element": null, "method": "Periodic cells of alternating semiconductor and contact, each with two interfaces and its own orientation of the contact, which takes the strain. The learned potential PET-MAD chose each cell's endings and arrangement. Our DFT code then relaxed all but the semiconductor's middle in r²SCAN (PAW, 480 eV). A barrier joins r²SCAN's Fermi level to the bulk's HSE06 band edges through the electrostatic potential in that middle, with spin–orbit coupling in the valence edge. It and the interface energy are means of the cell's two interfaces. The interface energy is against the bulk semiconductor and the strained contact, whose strain energy is the learned potential's, at the chemical potentials given, which are in the middle of any range that is left free, and against the pure element for any added atoms. That with no reservoir has each cell at the potentials that favour it least, of those that the two crystals allow. A relaxation has settled once its forces are under 0.12 eV/Å and the next step promises under 0.03 eV, or once they are under 0.35 eV/Å and two steps have gained under 0.03 eV.", "check_against_measurements": {"summary": "This method failed its comparison with measurements on such contacts. Against published hole barriers of 38 contacts on bare or terminated diamond, it was 0.62 eV off (root mean square), and 0.31 eV too high on average. The difference between two contacts or terminations was 0.66 eV off, which ties with the 0.67 eV of predicting none. Compounds and interface energies are unchecked. That comparison came before terminated faces were made to keep their order, and a rerun of most of those cases was no better. The calculated gap is 5.30 eV, against a measured 5.47 (as quoted by Baumann and Nemanich, Journal of Applied Physics 83, 2072, 1998). So these values are this method's, and aren't known to be a real contact's.", "properties": {}}, "notes": ["with one cell, the barrier is that of the arrangement found, and another search could give a different one", "the interface energy includes the added atoms' binding, against their own gas or crystal, so it can be negative", "every interface is clean and at 0 K; the search lets the outer 3 to 4 Å of each crystal mix, which for a reactive metal can take up most or all of the contact, as that may be only 11 Å thick", "the search is short and can miss the lowest arrangement, and the barriers have no image lowering or band bending", "the k-mesh is shifted to leave out the zone's centre, so states at a band's very edge aren't sampled; a negative barrier means that the Fermi level lies in the band, and its size is rough", "VASP supplied the band edges' small steps from the k-mesh to the true extrema, and the spin–orbit shift", "each face has one terminating atom for each of its outer atoms, and the search favoured arrangements that keep that layer on it under the contact"], "electron_barrier_eV": 3.88, "hole_barrier_eV": 1.42, "hse06_band_gap_eV": 5.3, "interface_energy_J_per_m2": -4.8, "interface_energy_with_no_reservoir_J_per_m2": -4.68, "values_are": "means over the cells", "cells_without_a_result": 0, "barrier_standard_error_eV": 0.52, "barrier_standard_error_is": "from the 0.52 eV by which such a contact's cells usually scatter", "chemical_potentials_against_the_elements_eV": {"C": 0.0, "La": -0.34, "Ni": -0.23}, "cells": [{"contact_face": "(010)", "contact_strains_percent": [1.5, -4.7], "area_angstrom2": 38.0, "formula": "C132La11Ni14O12", "electron_barrier_eV": 3.88, "hole_barrier_eV": 1.42, "interface_energy_J_per_m2": -4.8, "rough_electron_barriers_at_the_semiconductors_upper_and_lower_faces_from_the_field_in_its_middle_eV": [3.52, 4.23], "k_mesh": [6, 4, 1], "largest_force_eV_per_angstrom": 0.291, "relaxation_settled": true, "thickest_mixed_layer_angstrom": 0.0, "contact_atoms": 25, "contact_atoms_over_3.6_angstrom_from_the_semiconductors": 18, "structure_from_the_learned_potential": {"lattice_angstrom": [[5.035, 0.0, 0.0], [0.0, 7.553, 0.0], [0.131, -1.854, 35.129]], "species": ["Ni", "Ni", "La", "La", "La", "O", "O", "O", "O", "O", "O", "C", "C", "C", "C", "C", "C", "C", "C", "C", "C", "C", "C", "C", "C", "C", "C", "C", "C", "C", "C", "C", "C", "C", "C", "C", "C", "C", "C", "C", "C", "C", "C", "C", "C", "C", "C", "C", "C", "C", "C", "C", "C", "C", "C", "C", "C", "C", "C", "C", "C", "C", "C", "C", "C", "C", "C", "C", "C", "C", "C", "C", "C", "C", "C", "C", "C", "C", "C", "C", "C", "C", "C", "C", "C", "C", "C", "C", "C", "C", "C", "C", "C", "C", "C", "C", "C", "C", "C", "C", "C", "C", "C", "C", "C", "C", "C", "C", "C", "C", "C", "C", "C", "C", "C", "C", "C", "C", "C", "C", "C", "C", "C", "C", "C", "C", "C", "C", "C", "C", "C", "C", "C", "C", "C", "C", "C", "C", "C", "C", "C", "C", "C", "O", "O", "O", "O", "O", "O", "Ni", "La", "La", "Ni", "La", "La", "Ni", "Ni", "Ni", "Ni", "Ni", "Ni", "La", "La", "La", "La", "Ni", "Ni", "Ni", "Ni"], "cartesian_positions_angstrom": [[3.839, 4.82, -13.566], [1.176, 4.824, -13.562], [5.035, 2.548, -11.792], [2.52, 0.218, -11.55], [2.52, 4.834, -11.34], [3.802, 6.32, -10.173], [1.236, 6.32, -10.175], [1.222, 1.289, -10.15], [3.818, 1.287, -10.147], [1.184, 3.697, -10.099], [3.858, 3.696, -10.098], [0.822, 6.309, -8.873], [4.214, 6.304, -8.872], [0.825, 1.262, -8.84], [4.221, 1.261, -8.836], [0.82, 3.764, -8.794], [4.232, 3.755, -8.795], [1.176, 7.554, -8.025], [3.863, 5.038, -8.026], [3.863, -0.003, -8.024], [1.178, 5.048, -8.019], [3.863, 2.505, -7.989], [1.175, 2.508, -7.996], [2.524, 5.045, -7.199], [2.519, 0.001, -7.201], [2.516, 2.513, -7.182], [0.002, 7.546, -7.049], [-0.001, 5.047, -7.048], [5.04, 2.504, -7.023], [2.515, 6.299, -6.275], [2.518, 3.782, -6.274], [2.524, 1.255, -6.27], [5.032, 6.294, -6.185], [0.003, 3.779, -6.186], [5.037, 1.246, -6.178], [3.767, 3.779, -5.339], [1.269, 6.289, -5.345], [3.761, 6.295, -5.343], [1.274, 1.254, -5.341], [1.273, 3.777, -5.338], [3.766, 1.253, -5.336], [1.27, 2.514, -4.451], [1.27, 5.034, -4.447], [3.763, 5.036, -4.45], [3.765, 7.55, -4.448], [3.765, 2.517, -4.451], [1.272, -0.005, -4.454], [2.518, 0.0, -3.561], [2.518, 2.518, -3.561], [2.518, 5.036, -3.561], [0.0, 0.0, -3.561], [0.0, 2.518, -3.561], [0.0, 5.036, -3.561], [2.518, 1.259, -2.67], [2.518, 3.777, -2.67], [2.518, 6.294, -2.67], [0.0, 1.259, -2.67], [0.0, 3.777, -2.67], [5.036, 6.294, -2.67], [3.777, 6.294, -1.78], [3.777, 1.259, -1.78], [3.777, 3.777, -1.78], [1.259, 6.294, -1.78], [1.259, 1.259, -1.78], [1.259, 3.777, -1.78], [3.777, 7.553, -0.89], [3.777, 2.518, -0.89], [3.777, 5.036, -0.89], [1.259, 7.553, -0.89], [1.259, 2.518, -0.89], [1.259, 5.036, -0.89], [0.0, 5.036, 0.0], [0.0, 0.0, 0.0], [0.0, 2.518, 0.0], [2.518, 5.036, 0.0], [2.518, 0.0, 0.0], [2.518, 2.518, 0.0], [0.0, 6.294, 0.89], [0.0, 1.259, 0.89], [0.0, 3.777, 0.89], [2.518, 6.294, 0.89], [2.518, 1.259, 0.89], [2.518, 3.777, 0.89], [1.259, 3.777, 1.78], [1.259, 6.294, 1.78], [1.259, 1.259, 1.78], [3.777, 3.777, 1.78], [3.777, 6.294, 1.78], [3.777, 1.259, 1.78], [1.259, 5.036, 2.67], [1.259, 7.553, 2.67], [1.259, 2.518, 2.67], [3.777, 5.036, 2.67], [3.777, 7.553, 2.67], [3.777, 2.518, 2.67], [2.518, 2.518, 3.561], [2.518, 5.036, 3.561], [2.518, 0.0, 3.561], [5.036, 2.518, 3.561], [5.036, 5.036, 3.561], [5.036, 0.0, 3.561], [0.004, 1.257, 4.447], [-0.001, 3.774, 4.445], [0.003, 6.296, 4.444], [2.518, 1.259, 4.451], [2.524, 3.775, 4.451], [2.52, 6.295, 4.452], [3.789, 1.257, 5.334], [3.789, 3.776, 5.342], [3.791, 6.299, 5.336], [1.251, 1.261, 5.339], [1.25, 3.782, 5.331], [1.248, 6.297, 5.338], [3.793, 5.04, 6.227], [1.247, 5.036, 6.228], [3.797, 0.005, 6.229], [3.797, 2.51, 6.227], [1.246, 2.52, 6.225], [1.246, 0.006, 6.231], [2.519, 5.039, 7.065], [2.523, 0.014, 7.067], [2.521, 2.511, 7.061], [0.002, 5.039, 7.163], [0.003, 2.518, 7.171], [0.002, 7.553, 7.172], [2.525, 3.768, 7.904], [2.524, 6.311, 7.909], [2.524, 1.26, 7.938], [0.005, 3.779, 8.08], [0.006, 6.295, 8.09], [0.002, 1.258, 8.102], [3.691, 3.78, 8.883], [1.354, 3.776, 8.881], [1.352, 6.3, 8.889], [3.694, 6.307, 8.891], [3.7, 1.254, 8.926], [1.345, 1.257, 8.922], [1.711, 5.041, 9.677], [3.343, 5.046, 9.679], [3.328, 2.521, 9.707], [1.723, 2.523, 9.714], [3.343, 7.547, 9.752], [1.696, 7.546, 9.749], [1.264, 5.066, 10.983], [3.769, 5.059, 10.991], [3.766, 2.548, 11.042], [1.286, 2.561, 11.05], [1.307, 7.542, 11.066], [3.733, 7.539, 11.069], [0.002, 3.838, 11.287], [0.007, 1.151, 12.459], [2.517, 6.086, 12.615], [2.531, 3.079, 12.784], [0.017, 4.271, 14.723], [2.552, 1.795, 15.036], [3.896, 6.804, 15.276], [1.305, 6.8, 15.306], [2.603, 5.04, 16.364], [0.075, 1.104, 16.342], [1.336, 3.093, 17.148], [3.867, 3.097, 17.149], [0.121, 5.64, 17.8], [2.643, 0.36, 17.847], [2.634, 4.425, 19.713], [0.119, 1.729, 19.55], [1.353, 6.842, 20.409], [3.917, 6.84, 20.41], [0.12, 4.978, 21.121], [2.639, 1.04, 21.22]]}, "structure_relaxed_in_r2scan": {"lattice_angstrom": [[5.035, 0.0, 0.0], [0.0, 7.553, 0.0], [0.197, -1.377, 35.535]], "species": ["Ni", "Ni", "La", "La", "La", "O", "O", "O", "O", "O", "O", "C", "C", "C", "C", "C", "C", "C", "C", "C", "C", "C", "C", "C", "C", "C", "C", "C", "C", "C", "C", "C", "C", "C", "C", "C", "C", "C", "C", "C", "C", "C", "C", "C", "C", "C", "C", "C", "C", "C", "C", "C", "C", "C", "C", "C", "C", "C", "C", "C", "C", "C", "C", "C", "C", "C", "C", "C", "C", "C", "C", "C", "C", "C", "C", "C", "C", "C", "C", "C", "C", "C", "C", "C", "C", "C", "C", "C", "C", "C", "C", "C", "C", "C", "C", "C", "C", "C", "C", "C", "C", "C", "C", "C", "C", "C", "C", "C", "C", "C", "C", "C", "C", "C", "C", "C", "C", "C", "C", "C", "C", "C", "C", "C", "C", "C", "C", "C", "C", "C", "C", "C", "C", "C", "C", "C", "C", "C", "C", "C", "C", "C", "C", "O", "O", "O", "O", "O", "O", "Ni", "La", "La", "Ni", "La", "La", "Ni", "Ni", "Ni", "Ni", "Ni", "Ni", "La", "La", "La", "La", "Ni", "Ni", "Ni", "Ni"], "cartesian_positions_angstrom": [[3.826, 4.468, -13.753], [1.218, 4.467, -13.749], [5.036, 2.551, -11.819], [2.518, 0.256, -11.518], [2.518, 4.853, -11.363], [3.797, 6.32, -10.178], [1.241, 6.319, -10.176], [1.206, 1.28, -10.146], [3.827, 1.28, -10.145], [1.18, 3.708, -10.122], [3.854, 3.707, -10.122], [0.822, 6.303, -8.876], [4.214, 6.305, -8.877], [0.815, 1.264, -8.832], [4.219, 1.262, -8.832], [0.812, 3.763, -8.811], [4.224, 3.762, -8.811], [1.179, 7.552, -8.03], [3.857, 5.041, -8.034], [3.858, -0.001, -8.029], [1.181, 5.041, -8.033], [3.856, 2.512, -8.003], [1.178, 2.514, -8.002], [2.519, 5.039, -7.217], [2.518, -0.004, -7.214], [2.518, 2.514, -7.199], [0.001, 7.55, -7.045], [0.001, 5.042, -7.048], [5.035, 2.511, -7.025], [2.519, 6.292, -6.285], [2.516, 3.78, -6.284], [2.518, 1.254, -6.283], [5.036, 6.294, -6.187], [0.002, 3.779, -6.184], [5.035, 1.253, -6.179], [3.764, 3.777, -5.344], [1.272, 6.295, -5.343], [3.765, 6.294, -5.342], [1.272, 1.254, -5.34], [1.272, 3.777, -5.34], [3.762, 1.256, -5.34], [1.271, 2.515, -4.451], [1.271, 5.036, -4.452], [3.764, 5.034, -4.452], [3.764, 7.553, -4.45], [3.764, 2.517, -4.452], [1.272, -0.001, -4.45], [2.518, 0.0, -3.561], [2.518, 2.518, -3.561], [2.518, 5.036, -3.561], [0.0, 0.0, -3.561], [0.0, 2.518, -3.561], [0.0, 5.036, -3.561], [2.518, 1.259, -2.67], [2.518, 3.777, -2.67], [2.518, 6.294, -2.67], [0.0, 1.259, -2.67], [0.0, 3.777, -2.67], [5.036, 6.294, -2.67], [3.777, 6.294, -1.78], [3.777, 1.259, -1.78], [3.777, 3.777, -1.78], [1.259, 6.294, -1.78], [1.259, 1.259, -1.78], [1.259, 3.777, -1.78], [3.777, 7.553, -0.89], [3.777, 2.518, -0.89], [3.777, 5.036, -0.89], [1.259, 7.553, -0.89], [1.259, 2.518, -0.89], [1.259, 5.036, -0.89], [0.0, 5.036, 0.0], [0.0, 0.0, 0.0], [0.0, 2.518, 0.0], [2.518, 5.036, 0.0], [2.518, 0.0, 0.0], [2.518, 2.518, 0.0], [0.0, 6.294, 0.89], [0.0, 1.259, 0.89], [0.0, 3.777, 0.89], [2.518, 6.294, 0.89], [2.518, 1.259, 0.89], [2.518, 3.777, 0.89], [1.259, 3.777, 1.78], [1.259, 6.294, 1.78], [1.259, 1.259, 1.78], [3.777, 3.777, 1.78], [3.777, 6.294, 1.78], [3.777, 1.259, 1.78], [1.259, 5.036, 2.67], [1.259, 7.553, 2.67], [1.259, 2.518, 2.67], [3.777, 5.036, 2.67], [3.777, 7.553, 2.67], [3.777, 2.518, 2.67], [2.518, 2.518, 3.561], [2.518, 5.036, 3.561], [2.518, 0.0, 3.561], [5.036, 2.518, 3.561], [5.036, 5.036, 3.561], [5.036, 0.0, 3.561], [-0.001, 1.258, 4.444], [-0.001, 3.776, 4.445], [-0.001, 6.295, 4.446], [2.519, 1.258, 4.455], [2.518, 3.776, 4.455], [2.517, 6.296, 4.457], [3.791, 1.262, 5.341], [3.79, 3.774, 5.34], [3.79, 6.297, 5.343], [1.245, 1.264, 5.338], [1.245, 3.772, 5.339], [1.244, 6.296, 5.342], [3.79, 5.035, 6.227], [1.246, 5.034, 6.225], [3.79, 0.006, 6.231], [3.792, 2.515, 6.233], [1.245, 2.515, 6.235], [1.245, 0.006, 6.228], [2.518, 5.042, 7.067], [2.517, 0.0, 7.073], [2.518, 2.513, 7.075], [0.0, 5.045, 7.167], [-0.0, 2.514, 7.179], [0.001, 7.551, 7.173], [2.518, 3.777, 7.913], [2.518, 6.304, 7.93], [2.516, 1.252, 7.938], [0.001, 3.78, 8.084], [-0.002, 6.298, 8.103], [-0.001, 1.254, 8.109], [3.694, 3.773, 8.895], [1.344, 3.775, 8.894], [1.337, 6.301, 8.91], [3.696, 6.299, 8.915], [3.696, 1.257, 8.928], [1.337, 1.255, 8.928], [1.701, 5.039, 9.699], [3.332, 5.035, 9.701], [3.323, 2.52, 9.728], [1.708, 2.52, 9.725], [3.342, 7.552, 9.767], [1.694, 7.55, 9.768], [1.279, 5.04, 11.01], [3.751, 5.038, 11.014], [3.76, 2.544, 11.059], [1.277, 2.546, 11.058], [1.299, 7.537, 11.078], [3.738, 7.538, 11.078], [-0.001, 3.825, 11.243], [-0.004, 1.142, 12.502], [2.509, 6.081, 12.672], [2.52, 3.054, 12.664], [-0.047, 4.32, 14.816], [2.486, 1.91, 15.112], [3.877, 6.859, 15.335], [1.261, 6.836, 15.37], [2.613, 5.127, 16.492], [0.055, 1.206, 16.389], [1.347, 3.164, 17.312], [3.877, 3.187, 17.309], [0.194, 5.704, 17.881], [2.716, 0.479, 17.95], [2.716, 4.61, 19.947], [0.196, 1.78, 19.825], [1.435, 7.012, 20.589], [4.001, 7.008, 20.596], [0.204, 5.045, 21.136], [2.717, 1.106, 21.692]]}}], "notes_on_the_results": {"notes": ["the search could add or remove atoms at the chemical potentials given, as if from a reservoir, and the interface energy includes what that gained; had the two crystals been their only source, with pure elements left over, the same cells would give −4.68 J/m², or less if those elements reacted in turn"]}, "run_times": ["structure search with the learned potential PET-MAD, 2 runs (105 to 169 atoms): 820 to 1,231 s each on 16 vCPUs (AMD EPYC, Intel Xeon).", "r²SCAN relaxation in our DFT code (169 atoms): 532 s on 16 vCPUs (AMD EPYC).", "r²SCAN single point in our DFT code (169 atoms): 923 s on 16 vCPUs (AMD EPYC)."]}